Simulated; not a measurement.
{"formula": "CaMgSi", "space_group": "P-62m", "property": "electric field gradients and quadrupole couplings", "method": {"name": "r²SCAN", "program": "dft", "known_error": "In our tests on 74 crystals, 83 quadrupole couplings of various elements lay typically 10% from the measured ones, and within 25% four times in five, though small ones can be far off."}, "notes": ["The gradients are for atoms at rest. Vzz is the tensor's principal value of largest size. A coupling is the size of eQVzz/h, for the isotope's tabulated quadrupole moment Q (Stone, IAEA, INDC(NDS)-0833, 2021). A site's number counts its element's sites in the structure's order."], "caution": "The crystal's structure or ground state is in some doubt; see the notes after the results.", "structure": {"cell": {"a": 7.273, "c": 4.456}, "sites": [["Ca", "3f", 0.4235, 0, 0], ["Mg", "3g", 0.7486, 0, 0.5], ["Si", "1a", 0, 0, 0], ["Si", "2d", "1/3", "2/3", 0.5]], "relaxed_in": "r²SCAN", "starting_structure": "a calculated one from the Open Quantum Materials Database"}, "values": {"sites": {"Ca": {"Vzz_1e21_V_per_m2": 2.39, "asymmetry": 0.3, "isotope": "43Ca", "quadrupole_coupling_size_MHz": 2.36, "highest_NQR_line_MHz": 0.501}, "Mg": {"Vzz_1e21_V_per_m2": 0.78, "asymmetry": 0.77, "Vzz_axis": "along c", "isotope": "25Mg", "quadrupole_coupling_size_MHz": 3.74, "highest_NQR_line_MHz": 1.03}, "Si1": {"Vzz_1e21_V_per_m2": 1.18, "asymmetry": 0.0}, "Si2": {"Vzz_1e21_V_per_m2": -2.74, "asymmetry": 0.0}}}, "ground_state": {"method": "r²SCAN", "program": "dft", "energy_above_hull_meV_per_atom": 13, "magnetic_order": "none"}, "notes_on_the_results": {"notes": ["The remaining notes are on the crystal's structure and ground state.", "The crystal lies 13 meV per atom above another structure of this formula, a measured one (COD 4000954) in space group Pnma.", "In r²SCAN, a gap as narrow as this crystal's is often half the real one, or less."]}, "run_times": {"this_property": ["r²SCAN single point with electric field gradients (9 atoms, 225 k-points): 8 s on 4 vCPUs (AMD EPYC)."]}}